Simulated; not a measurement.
{"formula": "AgGaO2", "space_group": "R-3m", "property": "core-level binding energy in X-ray photoemission", "of": {"line": "Ga 2p3/2"}, "method": {"name": "HSE06 without the valence electrons' spin–orbit coupling, with a core electron taken out of one atom in a supercell of 64 atoms, and the valence electrons relaxed (ΔSCF)", "program": "dft", "known_error": "In our tests without moments, this calculation in HSE06 put 15 measured lines of elements past Ti too low by 0.4 to 2.8 eV, so only differences between one element's crystals should be set against measurements."}, "notes": ["The hole leaves the supercell charged. The DFT code adds 0.40 eV for its periodic images, with the electrons' permittivity of 5.3 to 5.7 that it gives in r²SCAN.", "Counted from the valence band's top, an energy tells as much of that top as of the atom's charge, and a spectrum that is counted from the Fermi level would lie higher.", "The energies are the calculation's own, with no measured line to set their scale. In the supercell, the DFT code's search for a lower state of the electrons was off. Satellites, vibrations and surfaces are left out.", "The remaining notes are on the crystal's structure and ground state.", "r²SCAN puts Cu's and Ag's filled d levels too high, so such a compound's gap is typically 0.8 to 1.5 eV too narrow, and can close."], "structure": {"cell": {"a": 2.984, "c": 18.626}, "sites": [["Ag", "3a", 0, 0, 0], ["Ga", "3b", 0, 0, 0.5], ["O", "6c", 0, 0, 0.1128]], "relaxed_in": "r²SCAN", "starting_structure": "a calculated one from the Open Quantum Materials Database"}, "values": {"binding_energy_from_the_valence_band_top_eV": 1112.71, "counted_from": "the valence band's top"}, "ground_state": {"method": "r²SCAN", "program": "dft", "energy_above_hull_meV_per_atom": 0, "magnetic_order": "none"}, "notes_on_the_results": {"notes": ["The same calculation in plain r²SCAN gives 1118.82 eV. Part of that difference is the core's own, and alike in all of the element's crystals."]}, "run_times": {"this_property": ["HSE06 single point (4 atoms, 432 k-points): 24 s on 16 vCPUs (AMD EPYC).", "r²SCAN DFPT permittivity and Born charges with their ground state (4 atoms, 722 k-points, 5,776-point k-mesh for the field's response in a reduced basis): 4.7 min on 16 vCPUs (AMD EPYC).", "pydefect, image-charge correction: 2 s on 4 vCPUs (AMD EPYC).", "HSE06 ΔSCF core-level binding energy from a ground state and a spin-polarised core-hole run (64 atoms, 3×3×3 k-mesh): 23 min on 32 vCPUs (AMD EPYC).", "r²SCAN single point (4 atoms, 432 k-points): 4 s on 4 vCPUs (Intel Xeon).", "r²SCAN ΔSCF core-level binding energy from a ground state and a spin-polarised core-hole run (64 atoms, 3×3×3 k-mesh): 47 s on 16 vCPUs (AMD EPYC).", "Together these used 14 vCPU-hours."]}}